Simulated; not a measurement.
{"subject": "Diffusion of one Zr adatom on Nb(110)", "series": ["Adatoms on Nb(110), in which the adatom changes", "Zr adatoms on metals' bcc (110) faces, in which the substrate's metal changes"], "substrate": "The cell has Nb₆₄ and one adatom, in 11.41 × 11.41 Å at 109°, and is 22.5 Å high. It was cut from the bcc crystal (a = 3.294 Å in r²SCAN+rVV10), with close-packed rows along x, and its lowest 32 atoms are held. The clean slab was relaxed in each semilocal method, also from one random shake, which found nothing lower by over 0.02 eV. No other reconstruction was tried, whatever the real face does.", "method": {"r²SCAN+rVV10": "Plane-wave PAW in the DFT code, with a cutoff of 450 eV (the middle of a smooth one), 3 × 3 k-points centred on Γ, Gaussian smearing of 0.15 eV extrapolated to zero, and a dipole correction. Spin is collinear, with a free moment. Each site and saddle is converged to 0.03 eV/Å on DFT's own forces, and each saddle's DFT curvature along its path is negative or nearly zero, unless a doubt says otherwise. Forces had an SCF tolerance of 1e-6 eV an atom, which is looser than the default. Each energy had the default, and the program's search for lower electronic states.", "PBEsol": "Converged in the same way at its own lattice constant (-0.7%), with a cutoff of 420 eV. Its points began at r²SCAN+rVV10's, and it had no search of its own for other sites or paths.", "RPBE": "Converged in the same way at its own lattice constant (+1.1%), with a cutoff of 420 eV. Its points began at r²SCAN+rVV10's, and it had no search of its own for other sites or paths.", "search": "The learned potential PET-MAD-S v1.6.0 and then PET-OMat-S v1.0.0, corrected to this case's 19 r²SCAN+rVV10 points, proposed the structures. From 6 unlike places it found 1 site and traced 2 paths between sites, and 1 exchange with one surface atom, of which DFT followed the lowest if it came within about 0.6 eV of the hops. Every energy here is DFT's, but which sites a saddle joins, and the stability of each point in other directions, rest on that corrected potential. An exchange that DFT didn't follow can still end far below the adatom's lowest site.", "left_out": "The energies have no zero-point or thermal part, and no spin–orbit coupling. The cell is neutral, and the surface has no defects but those named."}, "known_errors": ["Against 87 measured barriers on flat faces, mostly of metals, r²SCAN+rVV10's median error is 26% (0.08 eV), more often too high than too low, which misses our mark of 20%. Between cases that share an adatom or a substrate and differ by over 0.1 eV, it has the right order in 169 of 186 pairs, with a mean error of 47% of the mean difference. The measurements have errors too, and those of different laboratories sometimes differ severalfold. On the 67 that all three have, the median errors are 25% in r²SCAN+rVV10, 26% in PBEsol and 19% in RPBE.", "Against 26 measured adsorption energies of metal atoms, nearly all on metals, r²SCAN+rVV10's median error is 26% (0.53 eV; always guessing the measured median gives 15%), and it binds too strongly in 21. That misses our mark of 10%.", "A harder search from other starts, begun on another potential, was made for 24 random cases of this sort. It changed none of 31 barriers by over 0.03 eV, and 2 more had a value in only one of the searches. Rearranged structures are only met by chance, and it met one over 0.1 eV below the usual search's lowest in 1 of those cases. In one its lowest site was 1.6 eV (20%) higher.", "In 15 random cases on flat metals, two more layers with a finer k-mesh and more vacuum changed barriers by a mean of 0.01 eV (2% of their mean size) and at most 0.03 eV, and adsorption energies by a mean of 0.04 eV (1% or less of their mean size) and at most 0.14 eV. In 1 case the larger cell gave no barrier. In one more the two cells' lowest sites were unlike structures, 2.8 eV apart.", "In 11 random cases on flat metals, a wider cell changed barriers by a mean of 0.01 eV (3% of their mean size) and at most 0.07 eV, and adsorption energies by a mean of 0.04 eV (1% of their mean size) and at most 0.11 eV. In one more the two cells' lowest sites were unlike structures, 1.1 eV apart."], "meanings": "An adsorption energy is from the clean slab and the free atom, and is negative where the atom binds. A barrier for hopping is the highest saddle on the lowest route that was found from the adatom's lowest site to a copy of it, less that site's energy. A structure counts as rearranged, and not as a site, if an atom of the slab has left its place, or if the adatom lies over 2 Å below where it would touch the slab from above (by covalent radii).", "energies_eV": {"barrier for hopping, in the easiest direction": {"r²SCAN+rVV10": 0.155, "PBEsol": 0.17, "RPBE": 0.166}, "adsorption energy": {"r²SCAN+rVV10": -5.265, "PBEsol": -6.021, "RPBE": -4.976}}, "agreement_between_methods": ["The barrier for hopping spans 0.015 eV among these 3 methods, or 9% of their mean size.", "The adsorption energy spans 1.045 eV among these 3 methods, or 19% of their mean size.", "They agree on the sign of each energy that more than one of them gives."], "rates_per_second": {"about": "At 25, 100, 250 and 400 °C, for crossing one copy of that saddle from the site that its barrier counts from, by transition-state theory with no tunnelling or recrossing. Every method takes r²SCAN+rVV10's prefactors, which treat the adatom alone, on a held slab, as a quantum harmonic oscillator. The prefactors haven't been checked against measurements, and an error of 0.1 eV in a barrier changes a rate 49-fold at 25 °C and 5.6-fold at 400 °C.", "hopping, in the easiest direction": {"prefactor": "1.5e12, 1.5e12, 1.5e12, 1.5e12 (from vibrations of 1.4, 1.8 and 5.2 THz at the site, and 1.8 and 4.7 THz across the saddle)", "note": "The barrier is under 3 kT from 400 °C in r²SCAN+rVV10, PBEsol and RPBE. The motion is then no longer by separate hops, and the rate is only a scale.", "r²SCAN+rVV10": "3.6e9, 1.2e10, 4.8e10, 1.0e11", "PBEsol": "2.0e9, 7.6e9, 3.4e10, 8.0e10", "RPBE": "2.4e9, 8.6e9, 3.8e10, 8.6e10", "fastest_over_slowest": "1.8, 1.6, 1.4, 1.3"}}, "routes_in_r²SCAN+rVV10": {"barrier for hopping, in the easiest direction": "Routes of this height span the whole plane. On the corrected potential one of them has 1 move, of 2.9 Å, and advances by (2.9, 0.0) Å."}, "sites_and_saddles_in_r²SCAN+rVV10": {"lowest site": {"place": "a long bridge (the lattice's own site)", "nearest_neighbours_A": "1 Nb at 2.60, 1 Nb at 2.69, 1 Nb at 3.08, 1 Nb at 3.09", "height_over_the_clean_slab's_outermost_atom_A": 1.96, "most_displaced_atom_of_the_slab": "Nb, by 0.11 Å", "adatom's_Bader_charge_e": 0.4, "adatom's_Hirshfeld_moment_muB": 0.0, "change_in_the_work_function_eV": -0.59, "atoms_around_the_adatom_A": "Zr 0.00 0.00 0.00; Nb 0.91 1.29 -2.06; Nb -1.02 -1.44 -2.04; Nb 1.89 -1.47 -1.94; Nb -2.02 1.29 -1.94; Nb -0.07 -0.09 -4.24"}, "saddle of the hop": {"energy_over_the_lowest_site_eV": 0.155, "place": "a short bridge", "nearest_neighbours_A": "2 Nb at 2.61", "height_over_the_clean_slab's_outermost_atom_A": 2.02, "most_displaced_atom_of_the_slab": "Nb, by 0.14 Å", "adatom's_Bader_charge_e": 0.44, "adatom's_Hirshfeld_moment_muB": 0.79, "cell's_moment_muB": 0.54, "change_in_the_work_function_eV": -0.62, "adatom's_rough_share_of_the_motion_along_the_path": 0.9, "atoms_around_the_adatom_A": "Zr 0.00 0.00 0.00; Nb -0.53 1.43 -2.12; Nb 0.53 -1.44 -2.11; Nb -2.33 -1.29 -1.97; Nb 2.33 1.28 -1.97; Nb -3.38 1.36 -1.99; Nb 3.38 -1.36 -1.99"}}, "clean_surface": {"work_function_eV": {"r²SCAN+rVV10": 4.67, "PBEsol": 4.6, "RPBE": 4.35}, "top_layer's_d_band_centre_from_the_Fermi_level_eV": {"r²SCAN+rVV10": {"Nb": 0.98}}}, "free_atom": {"moment_muB": {"r²SCAN+rVV10": 4.0, "PBEsol": 4.0, "RPBE": 2.0}, "note": "Each is that method's lowest state, while the real atom has 2 unpaired electrons (by ASE's table)."}, "run_times": ["r²SCAN+rVV10 relaxation of a bulk metal in the DFT code (1 atoms): 10 s on 8 vCPUs (AMD EPYC).", "r²SCAN+rVV10 relaxation of a clean slab (64 atoms): 424 s on 16 vCPUs (AMD EPYC).", "search for sites and paths on the learned potential PET-MAD-S v1.6.0 (65 atoms): 189 s on 8 vCPUs (AMD EPYC).", "r²SCAN+rVV10 single points that steer the search in the DFT code, 3 runs (65 atoms): 18 to 25 s each on one H100.", "search for sites and paths on the learned potential PET-OMat-S v1.0.0, corrected to the DFT points so far, 3 runs (65 atoms): 76 to 185 s each on 8 vCPUs (AMD EPYC, Intel Xeon).", "r²SCAN+rVV10 points that settle a minimum, and its search for lower states, in the DFT code (65 atoms): 49 s on one H100.", "r²SCAN+rVV10 points that settle a saddle, and its search for lower states, in the DFT code, 2 runs (65 atoms): 68 to 79 s each on one H100.", "r²SCAN+rVV10 single point of a clean slab, with the search for lower states, in the DFT code (64 atoms): 1,320 s on 16 vCPUs (Intel Xeon).", "r²SCAN+rVV10 states of a free atom in the DFT code (1 atoms): 291 s on 8 vCPUs (AMD EPYC).", "r²SCAN+rVV10 single points for the adatom's vibrations in the DFT code, 2 runs (65 atoms): 20 to 36 s each on one H100.", "PBEsol relaxation of a bulk metal in the DFT code (1 atoms): 8 s on 8 vCPUs (AMD EPYC).", "PBEsol relaxation of a clean slab, 2 runs (64 atoms): 22 to 318 s each on 16 vCPUs (AMD EPYC).", "PBEsol single point of a clean slab, with the search for lower states, in the DFT code (64 atoms): 333 s on 16 vCPUs (AMD EPYC).", "PBEsol states of a free atom in the DFT code (1 atoms): 100 s on 8 vCPUs (AMD EPYC).", "PBEsol points that settle a minimum, and its search for lower states, in the DFT code (65 atoms): 31 s on one H100.", "PBEsol points that settle a saddle, and its search for lower states, in the DFT code (65 atoms): 39 s on one H100.", "RPBE relaxation of a bulk metal in the DFT code (1 atoms): 8 s on 8 vCPUs (AMD EPYC).", "RPBE relaxation of a clean slab, 2 runs (64 atoms): 37 to 348 s each on 16 vCPUs (AMD EPYC).", "RPBE single point of a clean slab, with the search for lower states, in the DFT code (64 atoms): 356 s on 16 vCPUs (AMD EPYC).", "RPBE states of a free atom in the DFT code (1 atoms): 22 s on 8 vCPUs (AMD EPYC).", "RPBE points that settle a minimum, and its search for lower states, in the DFT code (65 atoms): 38 s on one H100.", "RPBE points that settle a saddle, and its search for lower states, in the DFT code (65 atoms): 37 s on one H100."]}